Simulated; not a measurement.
{"material": "amorphous Zn₅₆Sn₄₄ oxide", "nominal_atomic_percent": {"O": 59.02, "Sn": 18.03, "Zn": 22.95}, "how_its_cells_were_made": "The learned potential PET-MAD-S 1.6 cooled 6 melts of about 100 atoms (starting temperature 3100 to 3600 K) at 69 to 220 K/ps, with its pressure corrected to DFT's, to 45% of their starting temperature, and then to 300 K in a few ps. VASP, in r²SCAN+rVV10 without spin, then relaxed each glass's atoms and volume at 0 K. Springs kept the hot anions from pairing. So fast a quench leaves more disorder than a real glass has, and the composition may really crystallise or unmix.", "cell": "Number 1 of 6. One cell's values scatter about the glass's.", "atoms_in_the_cell": {"O": 59, "Sn": 18, "Zn": 23}, "structure": {"method": "A learned potential's quench, last relaxed in r²SCAN+rVV10 by our DFT code.", "cubic_cell_side_angstrom": 10.734, "positions_angstrom": {"O": [[4.19, 5.95, 0.45], [9.07, 9.3, 5.34], [0.05, 4.3, 2.4], [2.62, 9.98, 4.09], [8.27, 9.11, 8.13], [5.85, 9.88, 0.52], [10.14, 1.96, 1.01], [8.36, 0.78, 3.64], [5.78, 0.12, 6.42], [1.94, 5.88, 1.87], [5.85, 2.69, 8.06], [8.88, 0.79, 6.68], [4.59, 6.55, 6.84], [7.28, 6.16, 3.69], [5.05, 8.66, 4.35], [1.2, 4.75, 4.95], [9.21, 3.95, 6.45], [10.64, 10.49, 2.92], [4.78, 2.43, 0.08], [9.37, 6.16, 7.98], [9.64, 6.06, 4.82], [6.04, 8.02, 8.99], [0.19, 8.93, 9.16], [0.29, 1.84, 5.2], [8.25, 2.93, 9.59], [7.34, 1.57, 1.31], [10.01, 7.17, 2.11], [3.74, 4.63, 8.78], [3.95, 8.45, 1.77], [0.92, 6.6, 10.33], [2.14, 3.5, 10.69], [9.18, 5.16, 0.53], [2.99, 0.51, 1.21], [8.03, 3.61, 3.11], [6.93, 2.69, 5.21], [5.25, 3.34, 2.7], [7.13, 7.77, 6.01], [1.08, 3.55, 7.15], [9.11, 10.03, 0.21], [1.25, 6.84, 6.99], [6.48, 5.14, 5.94], [1.5, 7.56, 4.11], [0.62, 10.01, 6.47], [6.77, 5.38, 8.73], [1.33, 8.83, 1.07], [3.86, 3.8, 6.0], [7.6, 8.56, 2.57], [4.38, 6.03, 3.74], [6.65, 5.7, 0.92], [8.4, 7.63, 10.57], [3.17, 8.24, 9.61], [3.34, 0.48, 9.04], [3.15, 1.21, 6.25], [6.97, 0.43, 9.08], [0.13, 1.09, 8.5], [10.67, 4.07, 9.49], [5.26, 0.56, 3.45], [3.33, 9.22, 6.7], [2.78, 2.77, 3.61]], "Sn": [[8.06, 6.75, 1.75], [6.56, 2.0, 10.15], [0.67, 4.8, 0.57], [5.63, 6.84, 5.11], [7.27, 9.36, 9.96], [10.34, 8.27, 0.27], [2.06, 2.86, 5.44], [0.57, 5.96, 3.43], [5.13, 4.59, 7.37], [10.72, 5.38, 6.51], [6.71, 2.04, 3.32], [9.94, 10.13, 7.9], [8.03, 4.49, 4.88], [10.04, 0.18, 4.81], [8.69, 4.86, 9.32], [2.72, 7.34, 0.67], [4.23, 10.42, 5.15], [9.09, 0.46, 1.8]], "Zn": [[4.56, 1.27, 7.73], [3.88, 1.73, 2.43], [7.58, 7.11, 7.76], [4.05, 4.16, 10.64], [4.13, 4.12, 4.14], [1.96, 4.0, 8.72], [9.15, 3.49, 1.66], [2.17, 10.72, 7.54], [1.68, 8.4, 5.8], [3.96, 9.93, 10.71], [10.13, 2.13, 9.87], [1.51, 7.59, 8.66], [2.78, 1.68, 10.45], [5.28, 5.34, 2.16], [4.33, 8.12, 7.96], [5.76, 9.3, 2.42], [1.77, 10.25, 2.37], [3.27, 8.0, 3.53], [5.75, 6.47, 10.11], [7.34, 9.68, 6.33], [7.11, 1.7, 6.83], [8.45, 7.81, 4.36], [10.19, 2.32, 6.97]]}}, "density": {"method": "The volume that VASP's r²SCAN+rVV10 gave after the learned potential's quench.", "known_error": "It was 4% from the measured density (root mean square) in 45 oxide glasses and dense films.", "g_per_cm3": 6.15}, "thermal_conductivity": {"method": "Calculated by the harmonic theory of Allen and Feldman, in r²SCAN+rVV10 without spin, by our plane-wave PAW DFT code. That relaxed the cell's atoms again at its volume, to 0.003 eV/Å, and found its force constants by perturbation theory, at 500 eV and Γ. They were interpolated to 4×4×4 wavevectors, with the long-ranged forces of the Born charges. A mode's diffusivity sums its couplings to the others by the heat flux, and we gave that sum's delta function a Gaussian's standard deviation of 1 meV, which is four spacings of the lower half of the modes. The modes have Bose–Einstein statistics, and the structure is frozen at every temperature. Anharmonicity, the long free paths of sound waves, any electrons' heat and a film's interfaces are left out.", "known_error": "It usually reads low, and it failed its check on films. For about 55 bulk oxide glasses at room temperature, it gave a median 0.8 of the measured value, and 0.65 to 1.1 for eight in ten. About a quarter of those were measured as diffusivities, which we multiplied by our own heat capacities. For 19 oxide and nitride films the median was 0.8 too, but that range was 0.5 to 1.6, and it predicted the changes between one laboratory's films no better than assuming none. In–Zn and In–Ga–Zn oxides read 0.45 to 0.75, and no oxide of Hf or Zr could be checked. Other temperatures are nearly unchecked, and the cold values can be much lower still, as Si₃N₄'s was at 100 K.", "at_300_k_w_per_m_k": 0.798, "along_x_y_and_z_at_300_k_w_per_m_k": [0.793, 0.796, 0.806], "by_temperature_w_per_m_k": {"100 K": 0.449, "150 K": 0.59, "200 K": 0.687, "250 K": 0.753, "300 K": 0.798, "400 K": 0.854, "500 K": 0.883, "600 K": 0.901}}, "dielectric_response": {"method": "Perturbation theory in r²SCAN+rVV10 by our DFT code, on a shifted 2×2×2 mesh, with the ions' part from the harmonic modes at Γ. One soft mode can dominate that part in a cell.", "known_error": "These weren't themselves checked against measurements. In 356 oxide cells both constants were a median 2% above those of a method in VASP, whose static constant erred by about 25% against measured oxides. That one was 1.6 to 1.8 times too high for five of nine films with much La or Zr, and only 0.4 to 0.6 of the four highest measured constants, those of Nb₂O₅, SrTa₂O₆, LaLuO₃ and a bismuth borate.", "electronic_dielectric_constant": 4.29, "static_dielectric_constant": 14.4, "mean_born_charges_e": {"O": -2.07, "Sn": 4.01, "Zn": 2.17}}, "notes_on_the_results": {"remarks": ["1 of the 6 melts showed Bragg peaks at first, and ended amorphous only when cooled again, faster."]}, "run_times": ["r²SCAN+rVV10 relaxation, perturbation theory with a field and Allen–Feldman sums in our DFT code (100 atoms): 701 s on 16 vCPUs (AMD EPYC)."]}